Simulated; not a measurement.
{"formula": "Sc2VFe3", "space_group": "P6_3/mmc", "property": "plasma frequency and Fermi velocity", "method": {"name": "r²SCAN", "program": "The DFT code and BoltzTraP2 26.3.1", "known_error": "In our tests on 28 metals, its plasma frequencies missed the measured ones by 13% in the median and were mostly too high, most of all in the magnets Fe and FeSn, at 1.7 and 2.6 times the measured."}, "notes": ["BoltzTraP2 interpolated the bands from 259 irreducible k-points. The sums over the Fermi surface are at 300 K, without spin–orbit coupling. The plasma frequency is Drude's, unscreened. All electrons are taken to have one mean free path λ, which isn't calculated. Correlations that make electrons heavier are left out.", "These are the figures of the magnetic order that is given, and can change much with that order.", "The remaining notes are on the crystal's structure and ground state.", "r²SCAN puts the magnetic metals Cr, Fe and Co too low in energy beside many of their compounds, so one that has been made can seem unstable, most of all where that element is among its competing phases.", "r²SCAN can give a metal moments that are too large, or that the real one lacks, and can choose the wrong order."], "values": {"plasma_frequency_eV": 2.95, "rms_fermi_velocity_1e5_m_per_s": 2.58, "resistivity_times_mean_free_path_1e-16_ohm_m2": 17.1, "lowest_plasma_frequency_eV": 2.56, "highest_plasma_frequency_eV": 3.59, "resistivity_times_mean_free_path_along_best_axis_1e-16_ohm_m2": 11.9, "resistivity_times_mean_free_path_along_worst_axis_1e-16_ohm_m2": 21.8, "spin_polarisation_of_current_percent": 45}, "structure": {"cell": {"a": 5.098, "c": 8.135}, "sites": [["Sc", "4f", "1/3", "2/3", 0.0646], ["V", "2a", 0, 0, 0], ["Fe", "6h", 0.8282, 0.6564, 0.25]], "relaxed_in": "r²SCAN", "starting_structure": "a calculated one from the Alexandria database"}, "ground_state": {"method": "r²SCAN", "program": "dft", "energy_above_hull_meV_per_atom": 5, "magnetic_order": "ferrimagnetic"}, "notes_on_the_results": {"notes": ["The plasma frequency is 2.56 eV in the ab plane and 3.59 along c, with a root mean square of 2.95.", "The resistivity times λ is 21.8 × 10⁻¹⁶ Ω m² in the ab plane and 11.9 along c, with a harmonic mean of 17.1.", "The mean plasma frequency is 2.51 eV for the majority spin and 1.55 eV for the minority spin, which add in squares. In these sums the two spins have 0.48 and 0.28 states per eV and atom, with root-mean-square velocities of 2.77 and 2.23 × 10⁵ m/s. With one relaxation time, the current's spin polarisation is 45%, in favour of the majority spin."]}, "run_times": {"this_property": ["r²SCAN single point with band energies, 5 runs (12 atoms, 600 k-points, spin-polarised): from 17 s (bands at 48 k-points) to 38 s (bands at 320 k-points) on 16 vCPUs (AMD EPYC), summing to 2.2 min.", "BoltzTraP2, band interpolation and Boltzmann transport, 3 runs (12 atoms): from 5 s (20 bands, 48 irreducible k-points) to 7 s (20 bands, 259 irreducible k-points) on 4 vCPUs (AMD EPYC), summing to 18 s.", "Together these used 36 vCPU-minutes."]}}